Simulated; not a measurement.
{"formula": "RaHCl", "space_group": "P4/nmm", "property": "electric field gradients and quadrupole couplings", "method": {"name": "r²SCAN+rVV10", "program": "dft", "known_error": "In our tests on 74 crystals, 83 quadrupole couplings of various elements lay typically 10% from the measured ones, and within 25% four times in five, though small ones can be far off."}, "notes": ["The gradients are for atoms at rest. Vzz is the tensor's principal value of largest size. A coupling is the size of eQVzz/h, for the isotope's tabulated quadrupole moment Q (Stone, IAEA, INDC(NDS)-0833, 2021).", "We haven't compared a gradient at Ra with measurement, so the known error doesn't cover it.", "Our tests had no ²H.", "The values leave out spin–orbit coupling.", "The remaining notes are on the crystal's structure and ground state.", "Nearly all the compounds of Ra from which the hull is built are copies of like elements' compounds, so a missing competing phase is likelier than usual.", "The gap in r²SCAN+rVV10 is typically 20 to 30% too narrow, by our tests."], "values": {"sites": {"Ra": {"Vzz_1e21_V_per_m2": 1.02, "asymmetry": 0.0}, "H": {"Vzz_1e21_V_per_m2": 0.0}, "Cl": {"Vzz_1e21_V_per_m2": -0.85, "asymmetry": 0.0, "Vzz_axis": "along c (towards a neighbouring Ra)", "isotope": "35Cl", "quadrupole_coupling_size_MHz": 1.69, "highest_NQR_line_MHz": 0.843}}}, "structure": {"origin_choice": 2, "cell": {"a": 4.526, "c": 7.327}, "sites": [["Ra", "2c", 0.25, 0.25, 0.2089], ["H", "2a", 0.75, 0.25, 0], ["Cl", "2c", 0.25, 0.25, 0.6563]], "relaxed_in": "r²SCAN+rVV10", "starting_structure": "a guess, made by putting other elements into another crystal's structure, with its cell estimated from like compounds, by learned potentials and a fit to DFT's volumes"}, "ground_state": {"method": "r²SCAN+rVV10", "program": "dft", "energy_above_hull_meV_per_atom": 0, "magnetic_order": "none"}, "notes_on_the_results": {"notes": ["By Löwdin's projections, Cl's p orbital along the axis of Vzz holds 1.82 electrons, and the two across it 1.82 each on average. These counts move charge from anions to cations, so they compare only between sites with like neighbours, and to about 0.03 electron. In our tests an imbalance of under 0.2 electron followed the gradient poorly.", "At H, Vzz is under 0.005 in size, and is counted as zero."]}, "run_times": {"this_property": ["r²SCAN+rVV10 single point with electric field gradients (6 atoms, 256 k-points): 18 s on 4 vCPUs (Intel Xeon).", "r²SCAN+rVV10 single point (6 atoms, 256 k-points): 21 s on 4 vCPUs (Intel Xeon).", "Together these used 2.6 vCPU-minutes."]}}